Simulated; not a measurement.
{"formula": "Ca2Mn2Si4O11(OH)4·2H2O", "space_group": "C2", "property": "magnetic ordering temperature, exchange couplings and magnons", "method": {"name": "r²SCAN+U (U = 1.7 eV on Mn) fit to collinear orders' energies, with a classical Monte Carlo", "program": "The DFT code and UppASD 6.0.2", "known_error": "On oxides and fluorides with a U it was mostly too low, and came within a quarter of the measured ordering temperature for 7 of 9 in our first test but only 1 of 11 in a second, where it gave 0.1 to 2 times the measured one, and it was far too high for a ferromagnetic iodide."}, "notes": ["These values belong to the calculated collinear order, which may well not be the real one, and another order would have others.", "The couplings are from the energies of collinear orders, with the relaxed crystal held. 15 runs were made, in cells of up to 66 atoms. The k-meshes have 15 to 30 points.", "The model leaves out anisotropy, which can hold a collinear order against a small gain.", "The Curie–Weiss temperature is much rougher than an ordering temperature, and can have the wrong sign where couplings compete.", "A coupling's neighbours are the number of such pairs that an atom of its first site has, on average.", "With the same couplings, quantum spins S would have mean-field and Curie–Weiss temperatures (S + 1)/S times as large as these classical ones.", "With a U the couplings and magnons may still be too strong. Classical spins order too low, which can hide that in the temperature.", "The remaining notes are on the crystal's structure and ground state.", "In our tests on oxides, the gap in r²SCAN with a U missed measured ones by 0.5 eV on average, and was about as often too wide as too narrow.", "r²SCAN+U can choose the wrong magnetic order, or give one to a crystal that really has none."], "caution": "Some of these results are doubtful; see the notes after them.", "structure": {"cell": {"a": 9.089, "b": 6.194, "c": 11.987, "beta": 90.89}, "sites": [["Ca", "4c", 0.2006, 0, 0.7538], ["Mn", "4c", 0.2489, 0.7571, 0.4984], ["H", "4c", 0.1148, 0.01, 0.3747], ["H", "4c", 0.0869, 0.8563, 0.1875], ["H", "4c", 0.1283, 0.095, 0.1743], ["H", "4c", 0.2199, 0.253, 0.9817], ["Si", "4c", 0.0348, 0.5069, 0.6522], ["Si", "4c", 0.1054, 0.5244, 0.8951], ["O", "2a", 0, 0.5618, 0], ["O", "4c", 0.0088, 0.5161, 0.2124], ["O", "4c", 0.0601, -0.0026, 0.2148], ["O", "4c", 0.1273, 0.5027, 0.4046], ["O", "4c", 0.1282, 0.7249, 0.629], ["O", "4c", 0.1393, 0.009, 0.4541], ["O", "4c", 0.1324, 0.2906, 0.6347], ["O", "4c", 0.1853, 0.2844, 0.9035], ["O", "4c", 0.2237, 0.7144, 0.8852]], "relaxed_in": "r²SCAN+U (U = 1.7 eV on Mn)", "starting_structure": "a calculated one from the Materials Project"}, "values": {"curie_temperature_K": null, "mean_field_temperature_K": null, "curie_weiss_temperature_K": 121, "model_keeps_the_order": false, "magnon_bandwidth_meV": null, "mean_spins_with_what_they_induce_μB": {"Mn": 4.0}, "chief_couplings": [{"pair": "Mn–Mn", "distance_Å": 3.1, "neighbours": 2, "J_meV": 16.1}, {"pair": "Mn–Mn", "distance_Å": 4.53, "neighbours": 1, "J_meV": -0.04}, {"pair": "Mn–Mn", "distance_Å": 4.56, "neighbours": 1, "J_meV": -0.06}, {"pair": "Mn–Mn", "distance_Å": 5.5, "neighbours": 2, "J_meV": -0.45}, {"pair": "Mn–Mn", "distance_Å": 5.5, "neighbours": 2, "J_meV": 0.2}, {"pair": "Mn–Mn", "distance_Å": 6.19, "neighbours": 2, "J_meV": -0.08}]}, "ground_state": {"method": "r²SCAN+U", "program": "dft", "energy_above_hull_meV_per_atom": 15, "magnetic_order": "ferromagnetic", "kind_of_order_is_decided_in_this_method": false}, "notes_on_the_results": {"notes": ["They are fitted to E = −Σ J e·e over pairs of unit vectors, so a positive J favours parallel spins. There are 7 couplings, out to 12.0 Å, which take in those of longer bonds. Of the couplings, 1 is too small to tell from none, and taken as none. The fit misses the energies by 0.00 meV per spin, where those energies span 33 meV per spin.", "All of one atom's couplings add up to: Mn +31.4 meV.", "Cooled in UppASD, the model ends in a spiral or canted state, 0.59 meV per spin below this order. That gain is 3.6% of the cooled state's energy. In that state the Mn–Mn pairs at 4.56 Å that are parallel in this order have a mean cosine of −1.00, and the Mn–Mn pairs at 5.50 Å that are parallel in this order have a mean cosine of −1.00.", "In a classical Monte Carlo (UppASD) the cooled state orders at 17 K, against 126 K in mean field. Since that state isn't the collinear order that was calculated, neither of its temperatures is given as a value. In one direction its order has next to no stiffness, since its layers or chains are hardly coupled or since couplings cancel, and a lone layer or chain of such spins never quite orders. So the Monte Carlo's figure is only an estimate: the temperature at which the order spreads across the finite sample that was simulated, or across one of its layers. Whether and where the real crystal orders would depend on its anisotropy and on quantum fluctuations, which are left out.", "The remaining notes are on the crystal's structure and ground state.", "The magnetic order is undecided, since the lowest states are too close to rank with confidence.", "The gap depends on the order: in r²SCAN+U and on the same k-points, another state, with opposed spins and no net moment, has a gap that is 0.15 eV wider."]}, "run_times": {"this_property": ["r²SCAN+U single point, 15 runs (spin-polarised): from 16 s (66 atoms, 15 k-points) to 42 s (66 atoms, 16 k-points) on 16 vCPUs, summing to 7.0 min.", "UppASD, classical Heisenberg Monte Carlo temperature scan with the model's ground state (2 spins and 10 couplings per cell, supercells of some thousands of spins): 48 s on 16 vCPUs (AMD EPYC).", "Together these used 2.1 vCPU-hours."]}}